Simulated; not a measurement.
{"formula": "SrAu2ZnIn", "space_group": "I-4m2", "property": "relaxed structure and formation energy", "method": {"name": "r²SCAN", "program": "our DFT code", "known_error": "On alloys and other crystals with few anions or none in our tests, it missed measured formation enthalpies by 0.05 eV per atom and volumes by 1.5% on average. Its competing phases and elements may have used any of our builds. Put on one zero, their energies agreed within 0.13 meV per atom in nine of ten, but about one magnetic run in fifty ended in another state."}, "notes": ["A learned potential took the relaxation's first steps, and DFT finished it. No distortion of lower symmetry was looked for, except any that an order of spins or orbitals brings, so the crystal may be unstable against one.", "The values with spin–orbit coupling rest on a further run, with no atom moved. All the others leave it out. In our tests on six compounds, our DFT code and VASP differed by 0.01 eV per atom on average in the coupling's effect on the formation energy.", "The hull is built from a list of measured and predicted phases of these elements, in the same method. Most of those were relaxed by a learned potential and then loosely by DFT, which in a few left the potential's cell as it was.", "In our tests the cohesive energies of 22 transition metals missed by 0.4 eV per atom on average, and a compound carries its elements' errors in proportion.", "The states at the Fermi level are averaged over about 0.1 eV.", "The formation energy is relative to fcc Sr (ferromagnetic in r²SCAN, unlike the real metal; the moments lower that metal by about 8 meV per Sr atom), fcc Au, hcp Zn and tetragonal In.", "Our list of phases has no other structure of this formula, so none was compared."], "structure": {"cell": {"a": 4.34, "c": 12.255}, "sites": [["Sr", "2a", 0, 0, 0], ["Au", "4e", 0, 0, 0.3871], ["Zn", "2c", 0, 0.5, 0.25], ["In", "2d", 0, 0.5, 0.75]], "relaxed_in": "r²SCAN", "before_relaxation": {"source": "a calculated one from the Alexandria database", "space_group": "I-4m2", "cell": {"a": 4.369, "c": 12.494}, "sites": [["Sr", "2a", 0, 0, 0], ["Au", "4e", 0, 0, 0.3884], ["Zn", "2c", 0, 0.5, 0.25], ["In", "2d", 0, 0.5, 0.75]]}}, "values": {"formation_energy_eV_per_atom": -0.577, "energy_above_hull_meV_per_atom": 22, "cohesive_energy_eV_per_atom": 3.08, "band_gap_eV": 0.0, "states_at_fermi_level_per_eV_per_atom": 0.48, "unenhanced_sommerfeld_coefficient_mJ_per_K2_per_mol_of_atoms": 1.14, "density_g_per_cm3": 9.52, "volume_Å3_per_atom": 23.09, "magnetic_order": "none", "formation_energy_with_spin_orbit_eV_per_atom": -0.591, "band_gap_with_spin_orbit_eV": 0.0, "states_at_fermi_level_with_spin_orbit_per_eV_per_atom": 0.48, "dimensions_of_bonding": 3, "is_polar": false, "nearest_neighbours_Å": {"Au–In": 2.74, "Au–Zn": 2.74, "Sr–Au": 3.37}, "neighbours": {"Sr": "8 Au at 3.37 Å, 4 Zn at 3.75 Å and 4 In at 3.75 Å", "Au": "2 Zn at 2.74 Å, 2 In at 2.74 Å, 1 Au at 2.77 Å and 4 Sr at 3.37 Å", "Zn": "4 Au at 2.74 Å, 4 In at 3.07 Å and 4 Sr at 3.75 Å [distorted cuboctahedron]", "In": "4 Au at 2.74 Å, 4 Zn at 3.07 Å and 4 Sr at 3.75 Å [distorted cuboctahedron]"}, "lowest_mixture_of_other_formulas": [{"formula": "SrAu2In2", "space_group": "Pnma", "share_of_atoms": 0.5, "formation_energy_eV_per_atom": -0.641, "structure_is_from": "the Materials Project"}, {"formula": "SrAu2Zn2", "space_group": "I4/mmm", "share_of_atoms": 0.5, "formation_energy_eV_per_atom": -0.558, "structure_is_from": "OQMD"}], "energy_above_that_mixture_meV_per_atom": 22}, "notes_on_the_results": {"notes": ["No lower state came from starting with parallel spins."]}, "run_times": {"relaxation_and_ground_state": ["The learned potential PET-MAD, first guess at the structure, which DFT may not use (5 atoms): 10 s on 4 vCPUs (AMD EPYC).", "Our DFT code, r²SCAN single point, 5 runs (5 atoms): from 8 s (75 k-points, spin-polarised) to 17 s (800 k-points) on 4 vCPUs (AMD EPYC), summing to 54 s.", "Our DFT code, r²SCAN relaxation, 2 runs (5 atoms): 22 s (400 k-points, 6 steps) and 28 s (800 k-points, 5 steps) on 4 vCPUs (AMD EPYC).", "Our DFT code, r²SCAN single point with band energies (5 atoms, 400 k-points, bands at 184 k-points): 35 s on 4 vCPUs (AMD EPYC).", "Our DFT code, r²SCAN single point with density of states (5 atoms, 147 k-points, 1,176-point k-mesh for the density of states): 18 s on 4 vCPUs (AMD EPYC).", "Our DFT code, r²SCAN+SOC single point with density of states (5 atoms, 147 k-points, 1,176-point k-mesh for the density of states): 10 s on 16 vCPUs (AMD EPYC).", "Together these used 14 vCPU-minutes."]}}